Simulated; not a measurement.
{"formula": "Sb2S3", "space_group": "Pnma", "property": "relaxed structure and ground state", "method": {"name": "OFR2", "program": "VASP 6.6.1", "in_general": "The crystal is relaxed with density functional theory in VASP, a plane-wave PAW code, using OFR2, a meta-GGA functional that takes the density's Laplacian in place of the orbitals' kinetic energy, with spin. DFT starts from a learned potential's guess (PET-MAD or PET-OMat) where that lies near the starting structure, and from the starting structure too where the guess goes far. A few collinear magnetic orders are tried wherever a moment survives, and the relaxation keeps the starting symmetry unless such an order lowers it. All this is at 0 K, for perfectly ordered crystals, without zero-point energy, spin–orbit coupling, a Hubbard U or long-range dispersion forces. VASP gives the energies, forces and stresses, and our own optimiser moves the atoms and the cell, with the stress corrected for the finite cutoff. In our tests 14 of 17 magnets with up to four atoms gave a result, for 4 to 38 core-hours each, and most larger ones hadn't after three hours on 16 CPUs. Its stress missed its energy's slope by enough to move the volumes of elemental H, Mn and Fe by 4 to 5%, and its forces on Zr were noisy by up to 0.08 eV/Å. Two elements that it doesn't take here converged in it to energies that seem too low by over 0.1 eV per atom, and a compound could do the same.", "caveats": ["In our tests this functional took one or more elements, which it isn't run on, to energies that seem too low by over 0.1 eV per atom. A compound could do the same."]}, "structure": {"cell": {"a": 11.539, "b": 3.828, "c": 11.121}, "sites": [["Sb", "4c", 0.0292, 0.25, 0.1729], ["Sb", "4c", 0.353, 0.25, 0.9659], ["S", "4c", 0.0486, 0.25, 0.624], ["S", "4c", 0.2048, 0.25, 0.3093], ["S", "4c", 0.3751, 0.25, 0.559]], "relaxed_in": "OFR2", "starting_structure": "a measured one from the Crystallography Open Database", "before_relaxation": {"space_group": "Pnma", "cell": {"a": 11.314, "b": 3.837, "c": 11.234}, "sites": [["Sb", "4c", 0.0294, 0.25, 0.174], ["Sb", "4c", 0.3506, 0.25, 0.964], ["S", "4c", 0.0498, 0.25, 0.623], ["S", "4c", 0.2078, 0.25, 0.3081], ["S", "4c", 0.3751, 0.25, 0.5612]]}}, "values": {"volume_Å3_per_atom": 24.56, "density_g_per_cm3": 4.59, "formation_energy_eV_per_atom": -0.285, "band_gap_eV": 1.33, "least_direct_gap_eV": 1.42, "magnetic_order": "none"}, "measured": ["Measured at 293 K: a = 11.314 Å, b = 3.837 Å and c = 11.234 Å (Kyono et al., Physics and Chemistry of Minerals, 2002; COD 9007051). The relaxed volume is 0.7% larger. In the measured cell, the relaxed fractional coordinates put every atom within 0.04 Å of its measured place."], "notes_on_the_results": {"notes": ["Relaxed Sb₂S₃: space group Pnma, 20 atoms in the primitive cell, 24.56 Å³ per atom, 4.59 g/cm³", "Neighbours: Sb1 has 6 S (3 at 2.53 to 2.55 and 3 at 3.09 to 3.13 Å) [SbS₃ trigonal pyramid; 1 more S at 3.75 Å]. Sb2 has 5 S (1 at 2.47, 2 at 2.67 and 2 at 2.84 Å). S1 has 5 Sb (1 at 2.47, 2 at 2.84 and 2 at 3.09 Å). S2 has 3 Sb (1 at 2.53 and 2 at 2.67 Å). S3 has 3 Sb (2 at 2.55 and 1 at 3.13 Å, the nearest two 97° apart). The shortest Sb–Sb distance is 3.83 Å.", "The strongest bonds, judged by their lengths, form chains, and the shortest contact between those is Sb–S at 3.13 Å.", "Formation energy: −0.285 eV per atom, from rhombohedral Sb (space group R-3m) and orthorhombic S₈ (space group Fddd).", "Magnetism: no moments survive from a start with parallel spins.", "Band gap (OFR2): 1.33 eV, indirect, from Γ to a point near k = (0, 0, 0.42). At their nearest, the two edges' k-points lie 0.23 Å⁻¹ apart. The least direct gap is 1.42 eV, at a point near k = (0, 0, 0.2). Here k is in the reciprocal axes of the conventional cell."]}, "run_times": {"this_calculation": ["VASP, OFR2 single point (20 atoms, 12 k-points, spin-polarised, light settings): 15 min on 4 vCPUs (AMD EPYC).", "The learned potential PET-OMat, finite-difference Hessian to precondition DFT's relaxation, 2 runs (20 atoms): 8 s each on 4 vCPUs (AMD EPYC).", "VASP, OFR2 relaxation, 2 runs (20 atoms): 10 min (40 k-points, 3 steps) and 11 min (12 k-points, 6 steps) on 16 vCPUs.", "VASP, OFR2 single point with band energies (20 atoms, 20 k-points, bands at 98 k-points): 11 min on 16 vCPUs (AMD EPYC).", "Together these used 9.5 vCPU-hours."]}}